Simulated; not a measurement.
{"film": "Ni2Si", "face": "δ-Ni₂Si(100)", "precursor": "NiCp2", "co_reactants": ["SiH2Cl2"], "abbreviations": {"CpH": "cyclopentadiene, C5H6", "Cp": "cyclopentadienyl, C5H5"}, "about": "A calculated cycle of thermal atomic layer deposition (ALD), in growth on one face of the film itself, so it says nothing of nucleation on another material. Its values are calculated, and use a measurement only where they say so. The precursor and the process may never have been tried, and volatility wasn't calculated. * marks an adsorbed species, (g) a gas and (s) a solid. Formulas show which atoms are joined, and no multiple bonds.", "caveat": "In rev-vdW-DF2's tests of this slab with Cl, CO and an adatom, a finer k-mesh than the energies' moved an energy of adsorption by up to 0.007 eV (0.5%), a wider cell (where the site was the same) by 0.009 eV (0.7%), and more held layers by 0.07 eV (5.0%), where the percentages are of those energies' mean size. The film is taken to be this form of the crystal, though it may grow in another, or be amorphous.", "series": ["Thermal ALD on δ-Ni₂Si(100) with SiH2Cl2, in which the metal's precursor changes", "Thermal ALD on δ-Ni₂Si(100) from NiCp2, in which the co-reactant changes", "Thermal ALD from NiCp2 and SiH2Cl2, in which the film or its face changes"], "conditions": "NiCp2 at 10 Pa for 2 s, then SiH2Cl2 at 100 Pa for 10 s, each followed by 5 s in vacuum.", "method": {"slab": "The slab was cut from the crystal at rev-vdW-DF2's lattice (a = 5.016, b = 3.715, c = 7.040 Å), and is 6.9 Å thick, with its lowest 44% of atoms held and Ni outermost. In rev-vdW-DF2 it had the lowest surface energy, by only 1 to 3%, of 57 endings of 9 low-index faces that aren't polar, each in its smallest cell, at chemical potentials midway between those of the film's equilibria with its two neighbouring solids.", "dft": "Plane-wave PAW DFT in our DFT code. Each adsorbed fragment and each step was calculated alone on a slab about 11 to 14 Å wide. Learned potentials proposed poses and paths, and rev-vdW-DF2 gave the structures and the adsorbates' harmonic vibrations. r²SCAN+rVV10, optB88-vdW and RPBE are single points on those. optB88-vdW is close kin to rev-vdW-DF2, so their agreement shows little. RPBE has no dispersion, and can leave a molecule unbound on those structures, which acts as a false barrier to its landing, so its kinetics means little for bulky precursors.", "network": "The steps were listed by rule: the loss of each ligand, the scissions of small fragments, chosen transfers of H and of ligands, and the ways to volatile products. A step outside that list may be faster. A metal complex or silane that any of our cycles doses is taken only in the pose in which it lands, even where a step makes it on the face. Some have a form that is lower by 0.2 to about 2 eV, so such a step can be far too slow. A larger ligand breaks down only by the one or two routes that a rough search with the learned potential PET-MAD found easiest, and takes H in one order. That choice matters: for one Ru precursor, adding other cycles' carbon fragments cut the growth 7 to 600 times, and the precursor's own deposition thousands of times.", "rates": "Harmonic transition-state theory, on the adsorbates' own modes less a saddle's lowest, with those under 50 cm⁻¹ raised to that, and ideal gases with their full entropy. There's no tunnelling, and equivalent paths count once. Diffusion and a molecule's landing in its adsorbed state are assumed to have no barrier. An atom joins or leaves a solid, with no barrier, as a bare adatom. On a flat face a lone one usually lies well above the solid, so the last ligand may leave more easily at a real step or island. A metal atom can also do so with one of the face's O, as at a kink, and in a further run with one halogen. Either can give etching, which may or may not be real. Where DFT's layers of a compound film's own elements, or of Al or Zn, gather into islands, atoms also pass straight between those and the solids, which can speed etching as well as growth, though a step's values are a lone adatom's. Other atoms first have to leave theirs.", "simulation": "Our own mean-field rate equations, with 15 sites a nm² and nothing fitted to measurements, ran from the clean face for up to 100 cycles. Residues can go on building up for thousands, so even a growth that isn't marked as still changing may later fall, or stop. By-products never return, one with a metal, Si or B but no C or H leaves no faster than its vapour pressure in that functional allows (where it isn't also a reactant, and the calculated solids and 100 Pa of O2 can make it up; RPBE's is often many powers of ten above the others', and can give false etching), and the face keeps its structure. In a cycle, residues stay on top and block the face, and a solid that their chemical potentials favour is only noted. The precursor was also run by itself, on the steps that all its cycles on this face share, and once more with its metal's carbides, nitrides, oxides and phosphides free to grow and one atomic layer of the film within reach. Any carbon of its own can also become graphite, with no barrier, in a third such run, and in no other. In those three its own O, and its N except on a nitride, are crowded as its other fragments are. No other solid has a surface of its own, so the model can miss the growth of an oxide that ends a real window. The cycles ended sooner only where they repeated exactly, or were very slow to integrate. Any others are marked as still changing if their deposit varied by over 5% plus 0.005 atoms a nm² in the last 30, unless they swing. A swing's mean can depend on the time steps. The metal and each calculated compound of the film's two elements can grow, with no barrier to nucleation or to mixing, though a bare metal atom reaches a compound only through its pure solid, and one atomic layer of the earlier film can react in each cycle, or in the whole of a reactant's run by itself. Many windows rest on that depth. Si or B that nothing takes up stays adsorbed, so its dose limits itself by assumption. Bare foreign adatoms that are under 1e-20 a site name no solid, unless the face also holds islands of them, or bare carbon chains.", "crowding": "A fragment's binding weakens as in DFT's layers of it, or of one with the same two or more atoms other than H, and steeply beyond the densest, which a small cell can make too sharp for a large ligand. Any other, and NH3, is raised by the layer's spreading pressure times its van der Waals footprint, and if it's volatile by at most its binding. Any attraction in DFT's layers is left out, unless single atoms gather into islands. A gas with a calculated vapour pressure counts as volatile above 1e-4 Pa, a sharp switch that can itself start or stop the growth. Only this cycle's own layers lend their curves, so another cycle on this face may crowd the same fragment differently. A molecule that may lie on top of the layer takes almost no room, so one that evaporates slowly can pile up past a layer. A metal complex's saddle is raised as its reactants are, and any other by the mean of its two sides. There are no hydrogen bonds between unlike species, so NH3 and H2O are hindered too much. In 5678 of our rev-vdW-DF2 calculations of a fragment or a saddle in a layer of another, made after this rule was chosen, the mean rise was 0.52 eV, and 0.80 eV by this rule, whose mean error was 0.50 eV (77% of the rises' mean size). 40% of those layers were of O, CO, Cl or F, and 75% on pure metals. A full layer can jam, since a step's products need their whole size in it, which can give a false lack of growth. Growth can be very sensitive to those sizes: making one residue 7% smaller cut one cycle's a hundredfold, and giving fragments that differ only in H their own sizes, in place of one, moved some onsets by over 200 K, in several functionals alike. The model also assumes that H crowds only H, that bare metal atoms crowd only each other, that a co-reactant's own O, N, halogen, Si, B, Al or Zn species crowd only each other (but for O beside a halide or oxide precursor), and that all the rest crowd each other. In DFT's layers those groups do crowd each other. The assumption stands in for a real layer's defects and for reactions on top of it, so the groups' amounts can add up to more than a real face holds. One further run has a single group. Where a layer was calculated in two cells, and its lone fragment binds more strongly in the wider one than in the narrower, that gain is left out, as is any smaller repulsion."}, "checks_against_measurements": ["This model missed our pass mark against published processes (70% of each outcome right, and temperatures within 50 K, better than guessing their median and 75% in order). So did an earlier version, whose cases guided its changes. It ran at its own doses, on flat faces, and is fitted to no case, but wasn't built blind to any. Growth counted, self-limited or not, at any temperature that the paper tried, unless one foreign solid stayed favoured. The figures are rev-vdW-DF2's. Its new cases are too few for a pass. Of 6 processes that grew the metal, it grew it in 3, but all of those are just old cases with one more dose. In 6 that grew an oxide or a nitride, it grew no metal, but nothing else either. For 7 precursors, its temperatures of decomposition were a mean 219 K from the published ones (42% of the absolute temperature; +162 K with its sign), or 120 K (23%; +40 K) if their carbon can become graphite, against 85 K for guessing their median. Many of the published ones are only upper bounds, and one is disputed. On the old cases, which are no test of the changes, it grew the metal in 19 of the 24 that did (RPBE in 4, and rev-vdW-DF2 in 2 if every adsorbate crowds every other), and wrongly in 3 of the 11 that didn't. It was off by 78 K (16%; +58 K) in 18 lowest reported temperatures of growth, against 47 K for guessing, and by 267 K (50%; +255 K) in 8 of decomposition, or 126 K (24%; +37 K) with graphite, against 86 K. Temperatures outside 50 to 650 °C count as those ends, and without graphite 9 of the 15 precursors didn't decompose below 650 °C. Most of the processes that grew the metal burn the ligands of Ru, Rh or Ir, and none confirms the model's growth from a chloride, or of a silicide or an aluminide.", "Against the tabulated enthalpies of 26 whole reactions of 12 precursors (halides, carbonyls and RuO₄), for each molecule of precursor, the mean absolute error was 1.57 eV (47% of the mean size) in rev-vdW-DF2, 1.59 (47%) in r²SCAN+rVV10, 1.94 (57%) in optB88-vdW and 1.76 (52%) in RPBE. Every one was too far uphill in every method, so the methods' spread doesn't show this error. VASP repeated three of them in all but RPBE, and was a further 0.05 to 0.36 eV uphill (2% to 13% of the error). In rev-vdW-DF2, 93 differences between them of over 0.3 eV (5.1 on average) were 15% off, and 95% had the right sign. So rev-vdW-DF2 missed our pass mark (0.5 eV and 15%). For 3 that burn two precursors' ligands, the mean absolute error was 5.53 eV (8.9% of the mean size) in rev-vdW-DF2, 4.46 (7.1%) in r²SCAN+rVV10, 5.67 (9.1%) in optB88-vdW and 4.88 (7.8%) in RPBE. So rev-vdW-DF2 missed our pass mark (the same).", "Against 15 barriers of small molecules on Ru, Rh, Ir and NiAl, derived from measurements (three are those of functionals that match molecular beams, one of them RPBE), the mean absolute error was 0.41 eV (46% of the mean size) in rev-vdW-DF2, 0.50 (55%) in r²SCAN+rVV10, 0.35 (39%) in optB88-vdW and 0.16 (18%) in RPBE. On average rev-vdW-DF2 put the 7 from the gas 0.56 eV (77%) too low, the 5 splittings on the surface 0.29 eV (31%) too low and the 3 recombinations 0.28 eV (22%) too high. In rev-vdW-DF2, 29 differences between them of over 0.2 eV (0.87 on average) were 58% off, and 86% had the right sign. So rev-vdW-DF2 missed our pass mark (0.2 eV and 25%, with differences under 50% off and 85% right in sign). RPBE met it. Trends between faces are barely tested. No measured case had a halogen, a precursor or a large ligand, or was on Mo or a silicide.", "Against 9 binding energies of H, O and small molecules on Ru, Rh and Ir, derived from measurements, the mean absolute error was 0.33 eV (29% of the mean size) in rev-vdW-DF2, 0.49 (43%) in r²SCAN+rVV10, 0.33 (29%) in optB88-vdW and 0.29 (25%) in RPBE. In rev-vdW-DF2, all of them were too strong. RPBE's error is mostly that of NH₃ and two alkanes, which it binds too weakly or not at all. In rev-vdW-DF2, 7 differences between them of over 0.2 eV (0.61 on average) were 25% off, and 100% had the right sign. So rev-vdW-DF2 missed our pass mark (0.2 eV and 25%, with differences under 50% off and 85% right in sign). Trends between faces are barely tested. No measured case had a halogen, a precursor or a large ligand, or was on Mo or a compound."], "this_network": {"fragments": 72, "steps": {"with a saddle": 94, "with no saddle on their lowest proposed path": 2, "with an estimated top": 1, "dropped, since a fragment of theirs falls apart by itself": 1}, "layers": 14}, "how_steps_are_given": "Each functional's list is the reaction energy and the barrier (electronic, in eV), and log10 of the rate constant per second at 200, 300 and 400 °C. All are for the bare face, and count from reactants that lie apart, so crowding changes them. A rate is the constant times each reactant's coverage, and a landing's is for one site at its dose's pressure. The bonds and the prefactor are rev-vdW-DF2's, and the prefactor goes with the electronic barrier at 300 °C. The lists of fastest steps rank only scissions, chosen transfers and desorption, and not additions or most other reverse steps, which may be faster.", "cycle": {"simulation": "rev-vdW-DF2's at 275 °C", "outcome": "self-limited growth, off the film's composition, with solid SiC favoured", "its last cycle's balance for each Ni atom, to two figures, without traces but with side reactions, which an endless supply of gas can make huge": "NiCp2(g) + 90000 SiH2Cl2(g) → 0.82 NiSi2(s) + 0.18 NiSi(s) + 2 CpH(g) + 3.5 SiHCl3(g) + 90000 SiCl2(g) + 90000 H2(g) + 0.11 HCl(g)", "route": "One closed route along that cycle's net flows, for one unit of NiSi2. Others run beside it, so its net reaction needn't be the balance.", "net": {"reaction": "NiCp2(g) + 6 SiH2Cl2(g) → NiSi2(s) + 2 CpH(g) + 4 SiHCl3(g) + 3 H2(g)", "electronic energy, and free energy at 200, 300 and 400 °C with each gas at 1 bar, in eV": {"rev-vdW-DF2": [-2.48, -3.29, -3.46, -3.62], "r²SCAN+rVV10": [-2.14, -2.95, -3.11, -3.28], "optB88-vdW": [-2.15, -2.96, -3.12, -3.29], "RPBE": [-1.93, -2.74, -2.9, -3.07]}, "agreement": "The functionals agree on the sign at 300 °C, where they differ by up to 0.56 eV, or 18% of its mean size.", "by_other_methods": {"about": "Enthalpy at 298 K, partly from measurement. The gases and the solid's free atoms are in each method, in Gaussians, with rev-vdW-DF2's vibrations. The atoms condense by their elements' measured enthalpies of sublimation (CRC Handbook, 2000), and a compound forms from its elements in rev-vdW-DF2. It has no spin–orbit coupling, whose lowering of a heavy atom would put deposition further downhill. No rate or simulation uses it. Against the tabulated enthalpies of 12 reductions of gaseous halides and oxides by H₂, the mean absolute error was 0.46 eV (20% of the mean size) in ωB97M-V, 0.55 (23%) in ωB97M(2) and 0.35 (15%) in CCSD(T). So ωB97M-V missed our pass mark (0.5 eV and 15%). On the 26 reactions by which the slabs' methods were checked, the mean absolute error was 0.72 eV (21% of the mean size) in ωB97M-V, 0.85 (25%) in ωB97M(2) and 0.32 (9.4%) in CCSD(T). On the 3 that burn ligands, the mean absolute error was 1.68 eV (2.7% of the mean size) in ωB97M-V, 1.68 (2.7%) in ωB97M(2) and 0.32 (2.1%) in CCSD(T) (on the 1 that gave a value). No scored case had Rh or Ir. The double hybrid ωB97M(2) can break down on Ni and Co complexes: it gives 4.0 eV for Ni(CO)4 → Ni + 4 CO, over twice CCSD(T)'s 1.9. No scored case had Co.", "enthalpy_at_25_°C_eV": {"CCSD(T)": -1.89, "ωB97M-V": -2.29, "ωB97M(2)": -1.4}}}, "doses": [{"dose": "NiCp2", "sum": "NiCp2(g) + Si* → NiSi(s) + 2 cyclo[CCCHCHCH]* + 2 H2(g)", "steps": [{"step": "NiCp2(g) → NiCp2*", "rev-vdW-DF2": [-1.74, 0.0, 3.8, 3.7, 3.7], "r²SCAN+rVV10": [-1.61, 0.0, 3.8, 3.7, 3.7], "optB88-vdW": [-1.68, 0.0, 3.8, 3.7, 3.7], "RPBE": [-0.43, 0.0, 2.8, 2.1, 1.7]}, {"step": "NiCp2* → Ni(Cp)* + (Cp)*", "note": "Its top is the highest of several saddles.", "rev-vdW-DF2": [-2.47, 0.64, 7.1, 8.1, 8.8], "r²SCAN+rVV10": [-2.49, 0.71, 6.3, 7.5, 8.3], "optB88-vdW": [-2.37, 0.72, 6.3, 7.5, 8.3], "RPBE": [-1.6, 1.12, 2.0, 3.9, 5.2], "bonds_at_the_saddle": "Ni–C 2.04 Å", "log10_prefactor": 13.8}, {"step": "Ni(Cp)* → Ni* + (Cp)*", "rev-vdW-DF2": [0.34, 0.6, 6.6, 7.8, 8.6], "r²SCAN+rVV10": [0.47, 0.65, 6.0, 7.3, 8.2], "optB88-vdW": [0.32, 0.58, 6.8, 7.9, 8.7], "RPBE": [0.31, 0.54, 7.2, 8.2, 9.0], "bonds_at_the_saddle": "Ni–C 2.86 Å", "log10_prefactor": 13.0}, {"step": "(Cp)* → cyclo[CCHCHCHCH]* + H*", "times": "2", "rev-vdW-DF2": [0.65, 1.02, 2.5, 4.3, 5.6], "r²SCAN+rVV10": [0.5, 0.87, 4.2, 5.7, 6.7], "optB88-vdW": [0.74, 1.11, 1.6, 3.5, 4.9], "RPBE": [0.62, 1.07, 2.0, 3.9, 5.2], "bonds_at_the_saddle": "C–H 1.82 Å", "log10_prefactor": 13.3}, {"step": "cyclo[CCHCHCHCH]* → cyclo[CCCHCHCH]* + H*", "times": "2", "rev-vdW-DF2": [0.2, 0.76, 6.9, 8.1, 8.9], "r²SCAN+rVV10": [0.19, 0.83, 6.1, 7.4, 8.3], "optB88-vdW": [0.21, 0.79, 6.6, 7.8, 8.7], "RPBE": [0.29, 0.81, 6.4, 7.7, 8.5], "bonds_at_the_saddle": "C–H 1.85 Å", "log10_prefactor": 14.8}, {"step": "2 H* → H2*", "times": "2", "rev-vdW-DF2": [-0.04, 0.4, 9.3, 10.1, 10.7], "r²SCAN+rVV10": [-0.05, 0.37, 9.7, 10.4, 10.9], "optB88-vdW": [-0.09, 0.4, 9.4, 10.2, 10.7], "RPBE": [-0.01, 0.47, 8.7, 9.6, 10.2], "bonds_at_the_saddle": "H–H 1.59 Å", "log10_prefactor": 13.7}, {"step": "H2* → H2(g)", "times": "2", "rev-vdW-DF2": [0.58, 0.58, 9.0, 9.9, 10.6], "r²SCAN+rVV10": [0.73, 0.73, 7.4, 8.6, 9.5], "optB88-vdW": [0.52, 0.52, 9.7, 10.5, 11.1], "RPBE": [0.37, 0.37, 11.2, 11.7, 12.1], "log10_prefactor": 15.0}, {"step": "Ni* → Ni(s)", "reaction_energy_eV": {"rev-vdW-DF2": -0.06, "r²SCAN+rVV10": -0.2, "optB88-vdW": -0.02, "RPBE": 0.08}}, {"step": "1/2 Ni(s) + Si* → 1/2 NiSi2(s)", "times": "2", "reaction_energy_eV": {"rev-vdW-DF2": -0.05, "r²SCAN+rVV10": -0.16, "optB88-vdW": -0.03, "RPBE": 0.04}}, {"step": "NiSi2(s) → NiSi(s) + Si*", "reaction_energy_eV": {"rev-vdW-DF2": -0.44, "r²SCAN+rVV10": -0.28, "optB88-vdW": -0.45, "RPBE": -0.49}}]}, {"dose": "SiH2Cl2", "sum": "NiSi(s) + 2 cyclo[CCCHCHCH]* + 6 SiH2Cl2(g) → NiSi2(s) + 2 CpH(g) + 4 SiHCl3(g) + H2(g) + Si*", "steps": [{"step": "SiH2Cl2(g) → SiH2Cl2*", "times": "6", "rev-vdW-DF2": [-1.85, 0.0, 4.9, 4.9, 4.8], "r²SCAN+rVV10": [-2.15, 0.0, 4.9, 4.9, 4.8], "optB88-vdW": [-1.72, 0.0, 4.9, 4.9, 4.8], "RPBE": [-1.02, 0.0, 4.9, 4.9, 4.8]}, {"step": "SiH2Cl2* → SiHCl2* + H*, with no saddle by assumption", "times": "6", "note": "Many starts of SiH2Cl2* fell apart as they relaxed on the learned potential PET-MAD, so the simulation lets it split and rejoin with no saddle, beside any path that has one. DFT didn't test that.", "reaction_energy_eV": {"rev-vdW-DF2": -0.21, "r²SCAN+rVV10": -0.29, "optB88-vdW": -0.08, "RPBE": -0.07}}, {"step": "SiHCl2* → SiHCl* + Cl*", "times": "2", "rev-vdW-DF2": [-0.06, 0.22, 10.5, 10.9, 11.2], "r²SCAN+rVV10": [-0.02, 0.26, 10.1, 10.5, 10.9], "optB88-vdW": [-0.06, 0.24, 10.3, 10.7, 11.0], "RPBE": [-0.05, 0.22, 10.5, 10.9, 11.2], "bonds_at_the_saddle": "Cl–Si 2.51 Å", "log10_prefactor": 12.8}, {"step": "SiHCl2* → SiCl2* + H*", "times": "4", "rev-vdW-DF2": [0.21, 0.25, 11.1, 11.5, 11.8], "r²SCAN+rVV10": [0.3, 0.3, 10.5, 11.1, 11.4], "optB88-vdW": [0.22, 0.27, 10.9, 11.3, 11.7], "RPBE": [0.19, 0.25, 11.1, 11.5, 11.9], "bonds_at_the_saddle": "Si–H 2.29 Å", "log10_prefactor": 13.7}, {"step": "SiHCl* → SiCl* + H*", "times": "2", "rev-vdW-DF2": [0.13, 0.24, 11.1, 11.5, 11.8], "r²SCAN+rVV10": [0.31, 0.31, 10.4, 11.0, 11.4], "optB88-vdW": [0.12, 0.28, 10.7, 11.2, 11.5], "RPBE": [-0.11, 0.21, 11.4, 11.8, 12.0], "bonds_at_the_saddle": "Si–H 2.22 Å", "log10_prefactor": 13.6}, {"step": "cyclo[CCCHCHCH]* + H* → cyclo[CCHCHCHCH]*", "times": "2", "rev-vdW-DF2": [-0.2, 0.56, 7.6, 8.6, 9.4], "r²SCAN+rVV10": [-0.19, 0.64, 6.7, 7.9, 8.8], "optB88-vdW": [-0.21, 0.58, 7.4, 8.4, 9.2], "RPBE": [-0.29, 0.52, 8.0, 9.0, 9.7], "bonds_at_the_saddle": "C–H 1.85 Å", "log10_prefactor": 13.6}, {"step": "cyclo[CCHCHCHCH]* + H* → (Cp)*", "times": "2", "rev-vdW-DF2": [-0.65, 0.37, 9.1, 9.8, 10.3], "r²SCAN+rVV10": [-0.5, 0.36, 9.2, 9.9, 10.4], "optB88-vdW": [-0.74, 0.37, 9.2, 9.9, 10.4], "RPBE": [-0.62, 0.44, 8.4, 9.2, 9.8], "bonds_at_the_saddle": "C–H 1.82 Å", "log10_prefactor": 13.1}, {"step": "(Cp)* + H* → CpH*", "times": "2", "rev-vdW-DF2": [-0.37, 0.68, 5.1, 6.4, 7.3], "r²SCAN+rVV10": [-0.43, 0.64, 5.4, 6.7, 7.5], "optB88-vdW": [-0.43, 0.73, 4.6, 5.9, 6.9], "RPBE": [-0.46, 0.71, 4.7, 6.1, 7.0], "bonds_at_the_saddle": "C–H 1.59 Å", "log10_prefactor": 12.3}, {"step": "CpH* → CpH(g)", "times": "2", "rev-vdW-DF2": [2.15, 2.15, -4.3, -0.4, 2.2], "r²SCAN+rVV10": [2.41, 2.41, -7.1, -2.7, 0.3], "optB88-vdW": [2.06, 2.06, -3.3, 0.3, 2.9], "RPBE": [0.99, 0.99, 8.1, 9.8, 10.9], "log10_prefactor": 18.5}, {"step": "SiCl* → Cl* + Si*", "times": "2", "rev-vdW-DF2": [-0.21, 0.32, 8.9, 9.5, 9.9], "r²SCAN+rVV10": [-0.26, 0.32, 9.0, 9.6, 10.0], "optB88-vdW": [-0.17, 0.35, 8.6, 9.2, 9.7], "RPBE": [0.03, 0.52, 6.8, 7.8, 8.4], "bonds_at_the_saddle": "Si–Cl 2.28 Å", "log10_prefactor": 12.3}, {"step": "SiCl2* + Cl* → SiCl3*", "times": "4", "rev-vdW-DF2": [0.22, 0.44, 7.8, 8.7, 9.2], "r²SCAN+rVV10": [0.31, 0.43, 7.9, 8.7, 9.3], "optB88-vdW": [0.08, 0.44, 7.7, 8.6, 9.2], "RPBE": [0.03, 0.42, 8.0, 8.8, 9.3], "bonds_at_the_saddle": "Si–Cl 2.92 Å", "log10_prefactor": 12.5}, {"step": "SiCl3* + H* → SiHCl3*, with no saddle by assumption", "times": "4", "note": "Many starts of SiHCl3* fell apart as they relaxed on the learned potential PET-MAD, so the simulation lets it split and rejoin with no saddle, beside any path that has one. DFT didn't test that.", "reaction_energy_eV": {"rev-vdW-DF2": 0.25, "r²SCAN+rVV10": 0.22, "optB88-vdW": 0.24, "RPBE": 0.23}}, {"step": "SiHCl3* → SiHCl3(g)", "times": "4", "rev-vdW-DF2": [1.57, 1.57, 0.3, 3.1, 5.0], "r²SCAN+rVV10": [1.81, 1.81, -2.3, 1.0, 3.2], "optB88-vdW": [1.52, 1.52, 0.9, 3.6, 5.4], "RPBE": [0.62, 0.62, 10.4, 11.4, 12.1], "log10_prefactor": 16.9}, {"step": "NiSi(s) + Si* → NiSi2(s)", "reaction_energy_eV": {"rev-vdW-DF2": 0.44, "r²SCAN+rVV10": 0.28, "optB88-vdW": 0.45, "RPBE": 0.49}}, {"step": "2 H* → H2*", "values": "as above"}, {"step": "H2* → H2(g)", "values": "as above"}]}]}, "competing_reactions": {"fastest_steps_of_each_reactant_and_ligand": {"NiCp2*": [{"step": "NiCp2* → Ni(Cp)* + (Cp)*", "values": "as above"}, {"step": "NiCp2* → Ni(cyclo[CCHCHCHCH])(Cp)* + H*", "rev-vdW-DF2": [-2.35, 0.97, 4.0, 5.6, 6.8], "r²SCAN+rVV10": [-2.51, 1.0, 3.7, 5.4, 6.6], "optB88-vdW": [-2.1, 1.02, 3.5, 5.2, 6.4], "RPBE": [-1.34, 1.12, 2.4, 4.3, 5.7], "bonds_at_the_saddle": "C–H 1.98 Å", "log10_prefactor": 14.2}, {"step": "NiCp2* + H* → Ni(Cp)* + CpH*", "note": "Its top isn't a converged saddle, but is held where a learned potential's was.", "rev-vdW-DF2": [-2.84, 1.0, 3.3, 4.8], "r²SCAN+rVV10": [-2.92, 1.03, 3.2, 5.1, 6.4], "optB88-vdW": [-2.81, 1.17, 1.8, 3.9, 5.4], "RPBE": [-2.06, 1.32, 0.2, 2.6, 4.3], "log10_prefactor": 14.2}, {"step": "NiCp2* → NiCp2(g)", "rev-vdW-DF2": [1.74, 1.74, 0.0, 3.1, 5.3], "r²SCAN+rVV10": [1.61, 1.61, 1.4, 4.3, 6.3], "optB88-vdW": [1.68, 1.68, 0.7, 3.7, 5.7], "RPBE": [0.43, 0.43, 13.0, 13.1, 13.1], "log10_prefactor": 18.4}], "SiH2Cl2*": [{"step": "SiH2Cl2* → SiHCl2* + H*", "rev-vdW-DF2": [-0.21, 0.05, 12.6, 12.6, 12.7], "r²SCAN+rVV10": [-0.29, 0.08, 12.3, 12.4, 12.5], "optB88-vdW": [-0.08, 0.08, 12.3, 12.4, 12.5], "RPBE": [-0.07, 0.08, 12.3, 12.4, 12.5], "bonds_at_the_saddle": "Si–H 2.07 Å", "log10_prefactor": 13.1}, {"step": "SiH2Cl2* → SiH2Cl* + Cl*", "rev-vdW-DF2": [-0.55, 0.57, 6.9, 7.9, 8.6], "r²SCAN+rVV10": [-0.66, 0.66, 5.9, 7.1, 8.0], "optB88-vdW": [-0.45, 0.6, 6.6, 7.6, 8.4], "RPBE": [-0.37, 0.69, 5.6, 6.8, 7.7], "bonds_at_the_saddle": "Cl–Si 2.90 Å", "log10_prefactor": 12.9}, {"step": "SiH2Cl2* → SiH2Cl2(g)", "rev-vdW-DF2": [1.85, 1.85, -2.7, 0.7, 3.0], "r²SCAN+rVV10": [2.15, 2.15, -5.9, -2.0, 0.7], "optB88-vdW": [1.72, 1.72, -1.4, 1.7, 3.9], "RPBE": [1.02, 1.02, 6.1, 7.9, 9.2], "log10_prefactor": 16.9}], "(Cp)*": [{"step": "(Cp)* → cyclo[CCHCHCHCH]* + H*", "values": "as above"}, {"step": "(Cp)* → CHCHCHCHCH*", "rev-vdW-DF2": [0.86, 1.07, 1.0, 2.9, 4.3], "r²SCAN+rVV10": [0.86, 1.11, 0.6, 2.6, 4.0], "optB88-vdW": [0.87, 1.1, 0.7, 2.7, 4.1], "RPBE": [0.92, 1.13, 0.4, 2.4, 3.9], "bonds_at_the_saddle": "C–C 2.09 Å", "log10_prefactor": 12.4}]}, "the_precursor_alone": {"about": "One dose and purge of the precursor on the clean face at 400 °C, in rev-vdW-DF2's simulation.", "gases_given_off_less_taken_up_per_nm2": {"H2(g)": 3.5, "NiCp2(g)": -1.9, "C2H2(g)": 0.02}, "left_on_each_nm2": {"cyclo[CCCHCHCH]*": 2.9, "cyclo[CH(Si)CHCHCHCH]*": 0.53, "CHCHC*": 0.42, "C2*": 0.4, "Ni*": 0.35}, "one_of_its_routes": "12/7 Ni2Si(s) + NiCp2(g) → 1/7 Ni31Si12(s) + 2 cyclo[CCCHCHCH]* + 2 H2(g)", "steps": [{"step": "NiCp2(g) → NiCp2*", "values": "as above"}, {"step": "NiCp2* → Ni(Cp)* + (Cp)*", "values": "as above"}, {"step": "Ni(Cp)* → Ni(cyclo[CCHCHCHCH])* + H*", "times": "2", "rev-vdW-DF2": [0.58, 0.79, 6.1, 7.2, 8.1], "r²SCAN+rVV10": [0.54, 0.74, 6.5, 7.6, 8.4], "optB88-vdW": [0.72, 0.96, 4.2, 5.8, 6.8], "RPBE": [0.68, 0.96, 4.2, 5.7, 6.8], "bonds_at_the_saddle": "C–H 1.91 Å", "log10_prefactor": 14.2}, {"step": "Ni(cyclo[CCHCHCHCH])* → Ni* + cyclo[CCHCHCHCH]*", "times": "2", "rev-vdW-DF2": [0.41, 0.71, 4.7, 6.1, 7.0], "r²SCAN+rVV10": [0.43, 0.78, 4.0, 5.4, 6.5], "optB88-vdW": [0.34, 0.64, 5.4, 6.7, 7.5], "RPBE": [0.25, 0.64, 5.5, 6.7, 7.6], "bonds_at_the_saddle": "Ni–C 3.31 Å", "log10_prefactor": 12.3}, {"step": "Ni* + (Cp)* → Ni(Cp)*", "rev-vdW-DF2": [-0.34, 0.25, 9.7, 10.2, 10.6], "r²SCAN+rVV10": [-0.47, 0.18, 10.5, 10.9, 11.1], "optB88-vdW": [-0.32, 0.26, 9.6, 10.1, 10.5], "RPBE": [-0.31, 0.23, 9.9, 10.4, 10.8], "bonds_at_the_saddle": "Ni–C 2.86 Å", "log10_prefactor": 12.5}, {"step": "cyclo[CCHCHCHCH]* → cyclo[CCCHCHCH]* + H*", "times": "2", "values": "as above"}, {"step": "2 H* → H2*", "times": "2", "values": "as above"}, {"step": "H2* → H2(g)", "times": "2", "values": "as above"}, {"step": "Ni* → Ni(s)", "values": "as above"}, {"step": "31/7 Ni2Si(s) → 2/7 Ni31Si12(s) + Si*", "times": "0.3871", "reaction_energy_eV": {"rev-vdW-DF2": 0.79, "r²SCAN+rVV10": 0.94, "optB88-vdW": 0.69, "RPBE": 0.68}}, {"step": "Ni(s) + Si* → NiSi(s)", "reaction_energy_eV": {"rev-vdW-DF2": -0.54, "r²SCAN+rVV10": -0.59, "optB88-vdW": -0.5, "RPBE": -0.42}}, {"step": "31/19 NiSi(s) → 1/19 Ni31Si12(s) + Si*", "times": "0.6129", "reaction_energy_eV": {"rev-vdW-DF2": 0.09, "r²SCAN+rVV10": 0.13, "optB88-vdW": 0.09, "RPBE": -0.04}}]}, "by_thermodynamics": {"about": "Each reactant's most favourable overall reaction by itself or with the film, whatever its rate, among the calculated solids and this network's gases, by rev-vdW-DF2's free energy at 300 °C.", "NiCp2": {"reaction": "12/7 Ni2Si(s) + NiCp2(g) → 1/7 Ni31Si12(s) + 15/2 C(s) + 5/2 CH4(g)", "electronic energy, and free energy at 200, 300 and 400 °C with each gas at 1 bar, in eV": {"rev-vdW-DF2": [-5.71, -6.38, -6.51, -6.63], "r²SCAN+rVV10": [-5.51, -6.18, -6.31, -6.43], "optB88-vdW": [-5.83, -6.5, -6.63, -6.75], "RPBE": [-4.53, -5.2, -5.33, -5.45]}, "agreement": "The functionals agree on the sign at 300 °C, where they differ by up to 1.30 eV, or 21% of its mean size."}, "SiH2Cl2": {"reaction": "1/2 Ni2Si(s) + SiH2Cl2(g) → NiSi(s) + 1/2 SiCl4(g) + H2(g)", "electronic energy, and free energy at 200, 300 and 400 °C with each gas at 1 bar, in eV": {"rev-vdW-DF2": [-0.29, -0.46, -0.48, -0.51], "r²SCAN+rVV10": [-0.25, -0.42, -0.45, -0.48], "optB88-vdW": [-0.22, -0.4, -0.42, -0.45], "RPBE": [-0.11, -0.28, -0.31, -0.34]}, "agreement": "The functionals agree on the sign at 300 °C, where they differ by up to 0.17 eV, or 41% of its mean size."}}, "decomposition_in_the_gas": {"method": "Single points in Gaussian bases in our DFT code, on PBE0-D3(BJ) structures, for the single steps that a search with the learned potential OrbMol-v2 found likeliest. Saddles have transition-state theory's rates, and bonds that break without one a ceiling, from rejoining at every collision. The rates are for 10 Pa of the vapour in 100 Pa of N2, and are forward ones alone, so less is lost where the products rejoin. Surfaces, chains and routes of several steps aren't counted, and can be far faster. Against 5 measured rates of silanes' and aluminium alkyls' eliminations at high pressure, the rates were off by a mean factor of 18.1 in ωB97M-V, 19.8 in PBE0-D3(BJ) and 86.0 in r²SCAN-D4. As free-energy barriers, in ωB97M-V, 8 differences between them of over 0.2 eV (0.68 on average) were 29% off, and 100% had the right sign. So ωB97M-V missed our pass mark (tenfold, with differences under 50% off and 85% right in sign). No transition metal's rate was checked, nor the slowing at low pressure. These rates aren't in the simulation.", "NiCp2": {"fastest_at_400_°C": "NiCp2 → NiCp + Cp", "doubts": ["Some of these results are doubtful; see the notes after them."], "log10 of a ceiling on the calculated channels' forward rate per second at 200, 300 and 400 °C": {"ωB97M-V": [-16.3, -10.0, -5.5], "PBE0-D3(BJ)": [-17.3, -10.8, -6.2], "r²SCAN-D4": [-20.6, -13.5, -8.5], "ωB97M(2)": [-19.8, -12.8, -7.9], "CCSD(T)": [-20.6, -13.5, -8.5]}, "notes_on_the_results": {"doubts": ["ωB97M-V's energy of NiCp2 → NiCp + Cp is 38 kJ/mol below CCSD(T)'s 390 (both electronic), so the main value is unsure."]}}, "SiH2Cl2": {"fastest_at_400_°C": "SiH2Cl2 → SiHCl + HCl", "log10 of the calculated channels' forward rate per second at 200, 300 and 400 °C": {"ωB97M-V": [-18.9, -13.3, -9.4], "PBE0-D3(BJ)": [-17.4, -12.1, -8.4], "r²SCAN-D4": [-18.2, -12.7, -8.9], "ωB97M(2)": [-19.7, -14.0, -10.0], "CCSD(T)": [-19.3, -13.6, -9.7]}}}}, "simulated_growth": {"about": "Simulated every 25 °C. Growth is the metal's atoms a nm² in the last cycle, and counts from 0.15. It's unlimited, as in chemical vapour deposition, if it's over 30 or if a dose of the precursor by itself still deposits over a quarter as much after 200 to 1,900 s of it, on the shared steps, which lack any traps or routes that this cycle's add. That deposit may then still be changing, by tenfold or more. What one reactant deposits otherwise is named at about that share, and etching is a net loss of the metal. Such rates assume an endless supply of gas. Self-limited growth needn't be saturated, since the cycle may clear the residues that stop a reactant by itself. A window is where growth is self-limited, the metal's share of the deposit is within 9 at.% of the film's, the precursor doesn't go on depositing with its residues, and no foreign solid is named. One is named only if it's favoured at the end of every dose (in unlimited growth, of the precursor's), among the elements and the incomplete set of compounds, nearly all binary, that were calculated. The face also has to hold over one atom a nm² of each of its foreign elements, even if only in whole ligands, so a solid may be favoured within a window too. Of several, the one that gains most for each of its atoms is named, though another may be more stable. All four functionals put every checked deposition from a halide, a carbonyl or RuO4 too far uphill, by about half of its enthalpy's mean size, so a lack of growth, or etching, may be false even where they agree.", "doubt": "The precursor's carbon has no sink in the model's main runs, so any that stays shuts the face, and limits the growth by assumption. A lack of deposition by the precursor alone, or a window's upper end, is therefore no sign that it's stable. In the other limit, if its carbon can also become graphite with no barrier, which may be too easy, the precursor alone first goes on depositing at 450 °C in rev-vdW-DF2. Only bare C atoms and chains become graphite, so any other fragments can jam the face, and delay that by over 100 K. ", "rev-vdW-DF2": {"outcomes": {"50 to 125 °C": "no growth of Ni2Si", "150 to 175 °C": "self-limited growth, off the film's composition", "200 to 325 °C": "self-limited growth, off the film's composition, with solid SiC favoured", "350 to 525 °C": "self-limited growth, off the film's composition, with solid C favoured", "550 to 650 °C": "self-limited growth, off the film's composition"}, "°C": [100, 150, 200, 250, 300, 350, 400], "Ni in a cycle": [0, 0.82, 0.74, 0.71, 0.69, 0.69, 0.76], "Si in a cycle": [0, 1.4, 1.3, 1.2, 1.3, 1.4, 1.5], "Ni from the precursor alone, with no sink for its carbon": [0, 0, 0, 0, 0, 0, 0], "Ni from the precursor alone, if its residues can form solids, and its carbon graphite, with no barrier": [0, 0, 0, 0, 0, 0, 0.022], "still_changing_in_the_last_cycle": "50 °C", "earlier_cycles_that_did_grow_where_the_last_doesn't,_if_ten_or_more": {"50 °C": 30}, "C left in broken ligands by its first dose": [15, 15, 15, 14, 15, 18, 19], "at_125_°C_where_the_cycles_give_no_growth": {"left_on_each_nm2": {"SiCl*": 5.8, "Si*": 3.5, "Ni(cyclo[CCHCHCHCH])(Cp)*": 1.7}, "most_limiting_step": "None was confirmed. Making NiCp2* → Ni(Cp)* + (Cp)* ten times faster both ways raises the growth a few cycles later from 0.0019 to 0.0063, the most of 19 tried that pile up no residue, but that gain fades. Over the last 20 of 200 more cycles the mean growth is 0.004 with that haste, and 0.0037 without. No other step was followed so long."}}, "r²SCAN+rVV10": {"outcomes": {"50 to 150 °C": "no growth of Ni2Si", "175 to 400 °C": "self-limited growth, off the film's composition, with solid SiC favoured", "425 to 550 °C": "self-limited growth, off the film's composition, with solid C favoured", "575 to 650 °C": "self-limited growth, off the film's composition, with solid SiC favoured"}, "°C": [100, 150, 200, 250, 300, 350, 400], "Ni in a cycle": [0, 0.059, 0.38, 0.39, 0.28, 0.3, 0.32], "Si in a cycle": [0, 0.12, 0.76, 0.78, 0.56, 0.6, 0.63], "Ni from the precursor alone, with no sink for its carbon": [0, 0, 0, 0, 0.0071, 0, 0], "Ni from the precursor alone, if its residues can form solids, and its carbon graphite, with no barrier": [0, 0, 0, 0, 0.007, 0, 0.0067], "still_changing_in_the_last_cycle": "75 °C", "C left in broken ligands by its first dose": [12, 13, 13, 12, 15, 15, 14], "at_150_°C_where_the_cycles_give_no_growth": {"left_on_each_nm2": {"Si*": 13, "Ni(cyclo[CCHCHCHCH])(Cp)*": 1.6, "SiCl*": 0.87, "cyclo[CCCHCHCH]*": 0.16}, "most_limiting_step": "NiCp2* → Ni(Cp)* + (Cp)*, in the dose and purge of NiCp2. Its barrier on the bare face is 0.71 eV. Made ten times faster both ways, it raises the growth a few cycles later from 0.059 to 0.15, the most of 12 tried that pile up no residue. Over the last 20 of 200 more cycles the mean growth is 0.16 with that haste, and 0.059 without."}}, "optB88-vdW": {"outcomes": {"50 to 100 °C": "no growth of Ni2Si", "125 to 175 °C": "self-limited growth, off the film's composition", "200 to 225 °C": "self-limited growth, off the film's composition, with solid SiC favoured; a dose converts or removes nearly all of the main solid within reach, so the amounts may depend on that assumed depth", "250 to 350 °C": "self-limited growth, off the film's composition, with solid SiC favoured", "375 to 475 °C": "self-limited growth, off the film's composition, with solid C favoured", "500 to 650 °C": "self-limited growth, off the film's composition"}, "°C": [100, 150, 200, 250, 300, 350, 400], "Ni in a cycle": [0, 0.7, 0.69, 0.68, 0.71, 0.81, 0.99], "Si in a cycle": [0, 1.1, 0.95, 0.99, 1.2, 1.5, 1.9], "Ni from the precursor alone, with no sink for its carbon": [0, 0, 0, 0, 0.0051, 0, 0], "Ni from the precursor alone, if its residues can form solids, and its carbon graphite, with no barrier": [0, 0, 0, 0, 0.0054, 0.0065, 0.025], "C left in broken ligands by its first dose": [15, 15, 14, 14, 16, 20, 18], "at_100_°C_where_the_cycles_give_no_growth": {"left_on_each_nm2": {"SiCl*": 6.9, "Ni(cyclo[CCHCHCHCH])(Cp)*": 1.7, "Si*": 1.5}, "most_limiting_step": "NiCp2* → Ni(Cp)* + (Cp)*, in the dose and purge of NiCp2. Its barrier on the bare face is 0.72 eV. Made ten times faster both ways, it raises the growth a few cycles later from 0.00095 to 0.0026, the most of 16 tried that pile up no residue. Over the last 20 of 200 more cycles the mean growth is 0.0024 with that haste, and 0.0014 without."}}, "RPBE": {"outcomes": {"50 to 650 °C": "no growth of Ni2Si"}, "°C": [100, 150, 200, 250, 300, 350, 400], "Ni in a cycle": [0, 0, 0, 0, 0, 0, 0], "Si in a cycle": [0, 0, 0, 0, 0.005, 0.0059, 0.0083], "Ni from the precursor alone, with no sink for its carbon": [0, 0, 0, 0, 0, 0, 0], "Ni from the precursor alone, if its residues can form solids, and its carbon graphite, with no barrier": [0, 0, 0, 0, 0, 0, 0], "still_changing_in_the_last_cycle": "575 to 650 °C", "C left in broken ligands by its first dose": [0, 0, 0, 0, 0, 0, 0], "at_400_°C_where_the_cycles_give_no_growth": {"left_on_each_nm2": {"Si*": 12}, "most_limiting_step": "NiCp2* → Ni(cyclo[CCHCHCHCH])(Cp)* + H*, in the dose and purge of NiCp2. Its barrier on the bare face is 1.12 eV. Made ten times faster both ways, it raises the growth a few cycles later from 7.4e-05 to 0.00057, the most of 28 tried that pile up no residue. Over the last 20 of 200 more cycles the mean growth is 0.00057 with that haste, and 7.4e-05 without."}}, "rev-vdW-DF2, if every adsorbate crowds every other": {"50 to 200 °C": "no growth of Ni2Si", "225 to 475 °C": "self-limited growth, off the film's composition", "500 °C": "no growth of Ni2Si", "525 °C": "no growth of Ni2Si; the precursor by itself deposits more if its residues can form Ni3C (which is unstable to its elements at 300 °C, and so stands for an impure film)", "550 to 575 °C": "no growth of Ni2Si", "600 to 650 °C": "no growth of Ni2Si; the precursor by itself deposits more if its residues can form Ni3C (which is unstable to its elements at 300 °C, and so stands for an impure film)"}, "rev-vdW-DF2, if a metal atom can join or leave the film with one halogen, as at a kink": {"50 to 125 °C": "no growth of Ni2Si", "150 to 175 °C": "self-limited growth, off the film's composition", "200 to 325 °C": "self-limited growth, off the film's composition, with solid SiC favoured", "350 to 525 °C": "self-limited growth, off the film's composition, with solid C favoured", "550 to 650 °C": "self-limited growth, off the film's composition"}}, "one_simulated_cycle": {"about": "Cycle 100 of rev-vdW-DF2's simulation at 275 °C, on each nm². Only the largest amounts are given.", "doses": [{"dose": "NiCp2", "gases_given_off_less_taken_up": {"H2(g)": 1.2, "NiCp2(g)": -0.7, "SiCl2(g)": 0.062, "CpH(g)": 0.0075}, "left_after_its_purge": {"Si*": 13, "cyclo[CCCHCHCH]*": 3.0, "SiCl*": 0.17, "Ni(cyclo[CCHCHCHCH])(Cp)*": 0.11}, "change_in_solids": {"NiSi(s)": 1.2, "NiSi2(s)": -0.59}}, {"dose": "SiH2Cl2", "gases_given_off_less_taken_up": {"SiH2Cl2(g)": -63000, "H2(g)": 63000, "SiCl2(g)": 63000, "SiHCl3(g)": 2.5, "CpH(g)": 1.4, "HCl(g)": 0.076, "SiH3Cl(g)": 0.0091}, "left_after_its_purge": {"Si*": 13, "cyclo[CCCHCHCH]*": 1.9, "SiCl*": 0.29}, "change_in_solids": {"NiSi2(s)": 1.2, "NiSi(s)": -1.0}}]}, "simulated_window_up_to_400_°C": {"rev-vdW-DF2": "none", "r²SCAN+rVV10": "none", "optB88-vdW": "none", "RPBE": "none", "agreement": "No functional has one.", "rev-vdW-DF2, if every adsorbate crowds every other": "none", "rev-vdW-DF2, if a metal atom can join or leave the film with one halogen, as at a kink": "none", "self-limited growth, without the window's other conditions": {"rev-vdW-DF2": "150 to 400 °C", "r²SCAN+rVV10": "175 to 400 °C", "optB88-vdW": "125 to 400 °C", "RPBE": "none"}}}